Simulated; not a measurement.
{"formula": "Fr2LuAgF6", "space_group": "Fm-3m", "property": "refractive index and optical absorption", "method": {"name": "r²SCAN by independent particles, moved to HSE06's gap, without excitons, local fields, phonons or spin–orbit coupling", "program": "dft", "known_error": "In our tests on 54 crystals with direct gaps over 1.2 eV, it missed the refractive index measured below the gap by 3% on average, while Abbe numbers were about a quarter too high, and absorption near the edge was often only half the measured."}, "notes": ["r²SCAN puts lutetium's filled 4f level too high, so it may form the valence top here or mix into it, where a real crystal's doesn't.", "The onsets rest on HSE06's gap, which is too narrow in such halides, and leave out excitons, which lower a real edge and so take back part of that error. In our tests on five, that gap lay from 1.5 eV under the measured edge of absorption to 0.3 above it.", "The remaining notes are on the crystal's structure and ground state.", "Nearly all the compounds of Fr from which the hull is built are copies of like elements' compounds, so a missing competing phase is likelier than usual.", "r²SCAN puts Cu's and Ag's filled d levels too high, so such a compound's gap is typically 1 to 2 eV too narrow, and can close."], "caution": "Some of these results are doubtful; see the notes after them.", "values": {"refractive_index_at_long_wavelengths": 1.59, "electronic_permittivity": 2.53, "refractive_index_at_589_nm": 1.6, "abbe_number": 76, "onset_of_direct_absorption_at_1_per_μm_eV": 6.33, "onset_above_band_gap_eV": 1.2, "onset_of_direct_absorption_at_10_per_μm_eV": 7.91, "direct_absorption_at_589_nm_per_μm": 0, "efficiency_of_an_ideal_solar_cell_0.5_μm_thick_by_direct_absorption_percent": 0.0}, "structure": {"cell": {"a": 9.231}, "sites": [["Fr", "8c", 0.25, 0.25, 0.25], ["Ag", "4a", 0, 0, 0], ["Lu", "4b", 0.5, 0.5, 0.5], ["F", "24e", 0.2688, 0, 0]], "relaxed_in": "r²SCAN", "starting_structure": "a guess, made by putting other elements into another crystal's structure, with its cell estimated from like compounds, by learned potentials and a fit to DFT's volumes"}, "ground_state": {"method": "r²SCAN", "program": "dft", "energy_above_hull_meV_per_atom": 0, "magnetic_order": "none"}, "notes_on_the_results": {"notes": ["Every transition is moved up by 1.45 eV, which makes the least direct gap 5.40 eV, as in HSE06. The band gap in HSE06 is 5.13 eV, and without phonons nothing is absorbed between the two.", "The transition across r²SCAN's least direct gap, at Γ, is forbidden or nearly so: its Kane energy 2|p|²/m is under 0.01 eV. The first transition at that point whose mean Kane energy is 1 eV or more lies 1.27 eV higher.", "Direct absorption that is under 1 per μm, but can still matter in a thick piece, begins at the least direct gap of 5.40 eV.", "Up to 12 eV, the mean ε₂, smoothed by 0.1 eV, has peaks of 0.71 at 8.1 eV and 1.3 at 9.9 eV.", "Spin–orbit coupling, which is left out, narrows the least direct gap by 0.09 eV, and may move the onsets by as much."]}, "run_times": {"this_property": ["HSE06 single point with band energies (10 atoms, 3×3×3 k-mesh, bands at 3 k-points): 8 s on 16 vCPUs (AMD EPYC).", "r²SCAN single point with independent-particle optics, 2 runs (10 atoms, 5×5×5 k-mesh): 14 s (1 k-point for the optics, 26 empty bands) and 69 s (44 empty bands, k·p interpolation between the k-points) on 4 vCPUs (Intel Xeon).", "Together these used 7.7 vCPU-minutes."]}}